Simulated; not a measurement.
{"property": "capture of carriers at a defect's level", "host": "silicon", "formula": "Si", "space_group": "Fd-3m", "defect": "Al on a site of Si next to Al on a site of Si", "symbol": "Al_Si–Al_Si", "level": "(-1/-2)", "series": ["Capture at the levels of Al_Si–Al_Si in silicon", "Capture at the (-1/-2) level of Al_Si in silicon, alone and with a neighbouring defect"], "method": "Every value is calculated by DFT, and not measured, in our plane-wave PAW DFT code. Each is under its method's name: the screened hybrid HSE06; DD-r²SCAN, which is r²SCAN with a share of 1/ε∞ = 0.089 of unscreened exact exchange; the middle-range hybrid HISS; or plain r²SCAN, whose gap is too narrow. The cell has 216 sites, on r²SCAN's lattice, with a shifted 2×2×2 k-mesh and smooth cutoffs centred on 300 eV (HSE06, DD-r²SCAN, HISS and r²SCAN). Each charge's start came from a search of many sites, shapes and spins in r²SCAN and HSE06, on an earlier build. HSE06 relaxed those starts. To find two states that a downhill path joins, one charge's structure is then given the other charge and relaxed. Each method relaxed both states at those spins, and followed each along the line through the minima, with closed shells kept unpolarised. Lower electronic states were searched for at both minima's structures, and not at the other points. The points take a looser SCF tolerance than the default, which moved a test's energy by under 0.2 meV. Where the carrier leaves its orbital on the defect, the difference of the two curves is extended as a straight line. Levels have Kumagai and Oba's correction (Phys. Rev. B 89, 195205), and count from that method's own band edges. Cross-sections follow Alkauskas, Yan and Van de Walle (Phys. Rev. B 90, 075202), on each method's anharmonic curves. All take HSE06's electron–phonon coupling with the bands within 26 meV of the edge, uncorrected for the cell's charge, and a point charge's Sommerfeld factor at HSE06's harmonic mean mass. That analysis is by our own code. There is no spin–orbit coupling, dispersion term, vibrational entropy or narrowing of the gap by vibrations.", "lab_check": {"result": "This kind missed most of the marks that were set before it was compared with measurements. Only its levels passed. The figures are HSE06's, mostly for Si, Ge and GaN, and no gate oxide or silicon nitride was checked.", "levels": "Passed in HSE06 and DD-r²SCAN, and missed in the other two. 55 of 57 were found, and missed by 0.13 eV on average (10% of the gap), and by up to 0.67. DD-r²SCAN's missed by 0.13, HISS's by 0.18 and r²SCAN's by 0.28. Differences within a host missed by 0.14 eV, which is 90% of their mean size, though those over 0.2 eV had the right sign in 93% of pairs. The only three in oxides (Ga₂O₃ and ZnO) were all about 0.4 eV too shallow (34 to 71% of their depth). HSE06's gaps of GaN and AlN are 8% too narrow, and the other hybrids' 5 to 16% too wide. Oxides' gaps may be further off.", "relaxation_energies": "Missed. 20 were too large by 0.17 eV on average (53% of the measured mean), as an offset and not a factor, and the other hybrids' were larger still. In GaN about 0.07 eV of that comes from how the measured ones are defined. Changes within a host were good to 28%, and those over 0.1 eV had the right sign in 96% of pairs. Ten phonon energies were 37% too low, largely as they leave out the ions beyond the cell.", "light": "Missed. All 16 energies were too low, by 0.45 eV on average (17%; DD-r²SCAN's missed by 12% and HISS's by 11%) and by up to 1.3 in ZnO, though changes over 0.2 eV within a host all had the right sign. Ten widths in GaN were within 11% on average, but their order was unreliable.", "cross_sections": "Missed badly. 30 of 44 got a value. The 16 that release under three times their relaxation energy were off by a median factor of 10, and by up to 10⁵. The other 14 were off by a median factor of about 6,000, and by up to 10¹⁰ or more, nearly all too low, as were all 7 at attractive centres.", "barriers": "Missed. The cross-sections' own had a value for only 11, which missed by 0.02 eV on average, or as much as their size. Of the 16 classical barriers on the curves, 8 were under 0.1 eV, and the rest were 0.12 to 2.3 eV. So a high barrier or a small cross-section here doesn't show that the real capture is slow."}, "known_error": "A random sample, of 69 levels of 25 defects, was repeated in HSE06 in a cell about twice as large, at one k-point. In gaps over 2 eV the levels moved by 0.3% of the gap on average, the relaxation energies by 1.5% of their mean and the barriers by 5% of theirs. In narrower gaps those were 1.3%, 7% and 27%, the last mostly in a few cases. Cross-sections typically moved under twofold, but at worst by over 10⁵ (in Ge). By the later, fuller set of those repeats, about one in nine distances between the minima, and one in seven Huang–Rhys factors, moved by 10% or more. Searching 26 crossings in all coordinates changed their barriers by about 20% of their mean, and lowered 5 by over 0.1 eV. In a small cell, VASP's HSE06 repeated 172 sums of the two relaxation energies to 0.3% of their mean in the wider gaps, and to 0.5% in the narrower. In one more it ended in another electronic state, and was 55% higher. A barrier that rests on an extended curve is rough. Searching 61 defects again, with three times the random moves, found a lower state at 7 of their 183 stable charges (4%).", "definitions": "Q is the mass-weighted distance along the straight line from the higher charge's minimum (x = 0) to the lower's (x = 1). A charge's relaxation energy is its energy at the other's structure above its own minimum. Its phonon energy is from the cell's curvature along Q about that minimum, and its Huang–Rhys factor counts the phonons in its relaxation. A barrier on the curves is the least classical energy at which the two states meet, with the carrier at its band's edge. Tunnelling or a crossing off the line can make a real activation energy far lower, and a repulsive centre's field adds to it. Marcus's is (released − λ)²/4λ, for the mean relaxation energy λ, where the two are within twofold. A capture is inverted if it releases more than the final charge's relaxation energy. Light's energies are vertical ones, between the level and that band's edge. They're given where they lie in the gap and both charges keep the carrier on the defect, and don't show that it glows. A width is at half height, for a Gaussian. It takes one vibration along the line for all those in the cell, and so is narrower than they would give wherever soft and stiff ones both take part. A cross-section is for direct capture by many phonons alone, into one final structure, and is the coefficient over √(3kT/m), with the density-of-states mass. It leaves out capture through excited or hydrogen-like states, other vibrations, Auger capture and light, so a real one can be far larger. The carrier is taken to be in its band, though many oxides trap holes by themselves. A host's atom between the sites, with an empty site beside it, has sometimes just swung aside by about 1 Å, with its bonds whole. A small v is a vacancy.", "notes_with_values_in_HSE06_unless_they_name_another_method": ["Some of these results are doubtful; see the notes after them."], "band_gap_eV": {"HSE06": 1.14, "DD-r²SCAN": 1.15, "HISS": 1.42, "r²SCAN": 0.77}, "level_above_valence_band_eV": {"HSE06": 1.04, "DD-r²SCAN": 1.05, "HISS": 1.29, "r²SCAN": 0.83}, "distance_between_the_minima_u½Å": {"HSE06": 1.32, "DD-r²SCAN": 1.3, "HISS": 1.31, "r²SCAN": 1.25}, "longest_move_of_an_atom_Å": {"HSE06": 0.09, "DD-r²SCAN": 0.09, "HISS": 0.1, "r²SCAN": 0.09}, "states": [{"charge": -1, "net_spin_μB": 1, "structure_in_HSE06": "One Al lies on a 4-fold site of Si, with 3 Si at 2.40 Å and 1 Al at 2.65 Å. One Al lies on a 4-fold site of Si, with 3 Si at 2.40 Å and 1 Al at 2.65 Å. Those two atoms are 2.65 Å apart.", "relaxation_energy_eV": {"HSE06": 0.18, "DD-r²SCAN": 0.18, "HISS": 0.21, "r²SCAN": 0.16}, "phonon_energy_meV": {"HSE06": 28, "DD-r²SCAN": 29, "HISS": 31, "r²SCAN": 28}, "Huang_Rhys_factor": {"HSE06": 6.4, "DD-r²SCAN": 6.3, "HISS": 7.0, "r²SCAN": 5.6}}, {"charge": -2, "net_spin_μB": 0, "structure_in_HSE06": "One Al lies on a 4-fold site of Si, with 3 Si at 2.41 Å and 1 Al at 2.47 Å. One Al lies on a 4-fold site of Si, with 3 Si at 2.41 Å and 1 Al at 2.47 Å. Those two atoms are 2.47 Å apart.", "relaxation_energy_eV": {"HSE06": 0.2, "DD-r²SCAN": 0.19, "HISS": 0.22, "r²SCAN": 0.17}, "phonon_energy_meV": {"HSE06": 32, "DD-r²SCAN": 33, "HISS": 35, "r²SCAN": 32}, "Huang_Rhys_factor": {"HSE06": 6.0, "DD-r²SCAN": 5.9, "HISS": 6.3, "r²SCAN": 5.3}}], "electron_capture": {"reaction": "Al_Si–Al_Si(-1) + e⁻ → Al_Si–Al_Si(-2)", "centre": "repulsive", "energy_released_eV": {"HSE06": 0.09, "DD-r²SCAN": 0.1, "HISS": 0.13, "r²SCAN": -0.05}, "barrier_on_the_curves_eV": {"HSE06": 0.01, "DD-r²SCAN": 0.01, "HISS": 0.01, "r²SCAN": 0.07}, "Marcus's_barrier_eV": {"HSE06": 0.01, "DD-r²SCAN": 0.01, "HISS": 0.01, "r²SCAN": 0.07}, "absorbed_light_that_frees_the_carrier_eV": {"HSE06": 0.28, "DD-r²SCAN": 0.28, "HISS": 0.34, "r²SCAN": 0.1}, "doubts_on_the_cross_section": "The coupling along the line is very weak, as it is where symmetry forbids it, so other vibrations, or a band just past the edge, may carry the capture.", "direct_multiphonon_cross_section_at_300_K_cm²": {"HSE06": 4.6e-21, "DD-r²SCAN": 5e-21, "HISS": 5.1e-21, "r²SCAN": 1e-22}, "its_range_among_the_hybrids_in_decades": 0.0, "in_HSE06": {"coupling_eV_per_u½Å": 0.0002, "coupling_taken_at": "Al_Si–Al_Si(-2)", "Sommerfeld_factor_at_300_K": 0.034, "coefficient_at_300_K_cm³_per_s": 9.5e-14, "cross_section_cm²": {"150 K": 1.9e-21, "450 K": 6.3e-21}, "its_activation_energy_near_300_K_eV": 0.02}}, "hole_capture": {"reaction": "Al_Si–Al_Si(-2) + h⁺ → Al_Si–Al_Si(-1)", "centre": "attractive", "energy_released_eV": {"HSE06": 1.04, "DD-r²SCAN": 1.05, "HISS": 1.29, "r²SCAN": 0.83}, "barrier_rests_on_an_extended_curve_in": "HSE06, DD-r²SCAN and r²SCAN", "barrier_on_the_curves_eV": {"HSE06": 1.79, "DD-r²SCAN": 2.0, "HISS": "not found, as too few points count", "r²SCAN": "1.0 to over 2.5, by where the extension begins"}, "Marcus's_barrier_eV": {"HSE06": 0.97, "DD-r²SCAN": 0.98, "HISS": 1.31, "r²SCAN": 0.67}, "emitted_light_eV": {"HSE06": 0.86, "DD-r²SCAN": 0.87, "HISS": 1.08, "r²SCAN": 0.67}, "its_width_at_0_K_eV": {"HSE06": 0.17, "DD-r²SCAN": 0.17, "HISS": 0.19, "r²SCAN": 0.16}, "doubts_on_the_cross_section": "In HSE06 the capture releases over three times its relaxation energy, where one vibration gives far too little, and other routes usually take over. An attractive centre often captures much faster through its hydrogen-like states.", "direct_multiphonon_cross_section_at_300_K_cm²": {"HSE06": 3e-24, "DD-r²SCAN": 1.2e-24}, "its_range_among_the_hybrids_in_decades": 0.4, "in_HSE06": {"coupling_eV_per_u½Å": 0.026, "coupling_taken_at": "Al_Si–Al_Si(-1)", "Sommerfeld_factor_at_300_K": 14.0, "coefficient_at_300_K_cm³_per_s": 4.7e-17, "cross_section_cm²": {"150 K": "under 1e-24", "450 K": 7.8e-23}, "its_activation_energy_near_300_K_eV": 0.19}}, "agreement_between_methods": {"the_level_lies": {"in the gap's upper half": "HSE06, DD-r²SCAN and HISS", "outside the gap": "r²SCAN"}, "the_lower_barrier_on_the_curves_is": {"the electron's": "HSE06 and DD-r²SCAN"}, "the_electron's_capture_is": {"not inverted": "HSE06, DD-r²SCAN, HISS and r²SCAN"}, "the_hole's_capture_is": {"inverted": "HSE06, DD-r²SCAN, HISS and r²SCAN"}, "range_of_λ_among_the_hybrids_as_percent_of_its_mean": 16}, "atoms_in_HSE06": {"orbital_that_takes_the_carrier": "By Löwdin's projections at x = 0.5 and one k-point, which can make like atoms differ, it has 27% on Al2 (mostly p) and 27% on Al1 (mostly p), and 6% on the half of the atoms that is furthest from the defect.", "bonds_and_near_distances_that_change_most_Å_from_-1_to_-2": ["Al1–Al2 2.648 → 2.466", "Si10–Si2 2.353 → 2.332", "Si1–Si9 2.353 → 2.332", "Si11–Si3 2.353 → 2.332", "Si8–Si5 2.353 → 2.332", "Si7–Si6 2.353 → 2.332"], "columns": "atom | place at x = 0, in Å from the defect's middle | move to x = 1, in Å | moments at x = 0 and 1, in μB", "nearest_atoms": ["Al1 | -0.76 0.76 0.76 | 0.05 -0.05 -0.05 | 0.25 0.00", "Al2 | 0.76 -0.76 -0.76 | -0.05 0.05 0.05 | 0.25 0.00", "Si1 | 2.08 -2.08 0.76 | 0.01 -0.01 -0.06 | 0.03 0.00", "Si2 | 2.08 0.76 -2.08 | 0.01 -0.06 -0.01 | 0.03 0.00", "Si3 | -0.76 -2.08 -2.08 | 0.06 -0.01 -0.01 | 0.03 0.00", "Si4 | 0.76 2.08 2.08 | -0.06 0.01 0.01 | 0.03 0.00", "Si5 | -2.08 -0.76 2.08 | -0.01 0.06 0.01 | 0.03 0.00", "Si6 | -2.08 2.08 -0.76 | -0.01 0.01 0.06 | 0.03 0.00", "Si7 | -3.41 3.41 0.65 | -0.02 0.02 0.00 | 0.02 0.00", "Si8 | -3.41 0.65 3.41 | -0.02 0.00 0.02 | 0.02 0.00", "Si9 | 3.41 -3.41 -0.65 | 0.02 -0.02 0.00 | 0.02 0.00", "Si10 | 3.41 -0.65 -3.41 | 0.02 0.00 -0.02 | 0.02 0.00", "Si11 | 0.65 -3.41 -3.41 | 0.00 -0.02 -0.02 | 0.02 0.00"]}, "curves_in_HSE06": {"columns": "x | Q in u½Å | the cell's energy in eV above its own minimum, of Al_Si–Al_Si(-1) | of Al_Si–Al_Si(-2). Brackets mark a point that the curve leaves out, as one charge's electrons are changing their state there or before it, and a dash one that wasn't obtained.", "points": ["-4.63 | -6.12 | 2.491 | –", "-3.15 | -4.17 | 1.351 | –", "-1.97 | -2.60 | 0.573 | (1.277)", "-0.90 | -1.19 | 0.128 | 0.625", "0.00 | 0.00 | 0.000 | 0.195", "0.25 | 0.33 | 0.011 | 0.113", "0.50 | 0.66 | 0.044 | 0.052", "0.75 | 0.99 | 0.101 | 0.013", "1.00 | 1.32 | 0.183 | 0.000", "1.82 | 2.40 | 0.650 | 0.164", "2.53 | 3.34 | (1.328) | 0.638", "3.18 | 4.21 | (2.098) | 1.439", "3.82 | 5.05 | – | 2.644"]}, "repeats": {"HSE06_in_64_sites_at_one_k_point": {"level_above_valence_band_eV": 1.17, "distance_u½Å": 1.23, "relaxation_energies_eV": [0.18, 0.2], "barriers_eV": {"electron": 0.07, "hole": "not found, as too few points count"}, "sum_of_that_cell's_own_two_relaxation_energies_at_those_structures_eV": {"HSE06 in our DFT code": 0.381, "HSE06 in VASP 6.6.1, at 600 eV": 0.382}}}, "host_crystal": {"primitive_cell_Å": ["0.0000 2.7221 -2.7221", "-2.7221 -2.7221 0.0000", "0.0000 2.7221 2.7221"], "supercell_matrix": [[-3, -6, -3], [-3, 0, 3], [-3, 0, -3]], "nearest_image_Å": 16.3, "means_over_directions_in_HSE06": {"optical_permittivity": 11.22, "static_permittivity": 11.2}, "masses_of_one_band_and_valley_in_HSE06": {"electron": {"density_of_states": 0.32, "harmonic_mean": 0.26}, "hole": {"density_of_states": 0.57, "harmonic_mean": 0.22}}}, "notes_on_the_results": {"notes_with_values_in_HSE06_unless_they_name_another_method": ["In the search for starts this pair at -2 lay above its separated parts at every Fermi level, so there it isn't bound, and would last only while they can't move.", "In r²SCAN the level lies outside the gap, so one of the two charges would give up its carrier to a band.", "In r²SCAN the range of the hole's barrier includes an extension from a point at which two orbitals seem to mix, which tends to be too high."]}, "run_times": ["HSE06 relaxation and search for lower electronic states in our DFT code, 3 runs (216 atoms): 28 to 38 s each on one H100.", "HSE06 in our DFT code: both charges' relaxations, the points of both curves, and the searches for lower electronic states, 2 runs (64 to 216 atoms): 51 to 270 s each on one H100.", "HSE06 relaxation of the perfect supercell, and band edges in the primitive cell, in our DFT code, 2 runs (64 to 216 atoms): 11 to 23 s each on one H200.", "HSE06 electron–phonon couplings with the band edges in our DFT code (216 atoms): 249 s on one H100.", "DD-r²SCAN in our DFT code: both charges' relaxations, the points of both curves, and the searches for lower electronic states (216 atoms): 319 s on one H100.", "DD-r²SCAN relaxation of the perfect supercell, and band edges in the primitive cell, in our DFT code (216 atoms): 19 s on one H200.", "HISS in our DFT code: both charges' relaxations, the points of both curves, and the searches for lower electronic states (216 atoms): 288 s on one H100.", "HISS relaxation of the perfect supercell, and band edges in the primitive cell, in our DFT code (216 atoms): 29 s on one H100.", "r²SCAN in our DFT code: both charges' relaxations, the points of both curves, and the searches for lower electronic states (216 atoms): 2,176 s on 32 vCPUs (AMD EPYC 9755).", "r²SCAN relaxation of the perfect supercell, and band edges in the primitive cell, in our DFT code (216 atoms): 36 s on 32 vCPUs (AMD EPYC)."]}